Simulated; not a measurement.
{"formula": "SrMg9Al2", "space_group": "I4_1/amd", "property": "optical response and colour of a metal", "method": {"name": "r²SCAN", "program": "dft", "known_error": "In our tests on 21 metals, its reflectance near 633 nm missed the measured one by 4 percentage points in the median, but by 19 to 28 in copper, TiN and AuAl₂, and in an earlier test by 38 in VN."}, "notes": ["The spectrum is that of independent particles, without local fields or spin–orbit coupling. The free electrons' damping isn't calculated, but taken as 0.1 eV. The transitions between bands are smeared by 0.1 eV, and their lifetimes, which would smooth peaks and dips, are left out.", "A reflectance is a flat surface's at normal incidence, and the colour is that of its mirror reflection in daylight. They and ε are means over polarisations. The film is free-standing and has that mean ε, and the sunlight is AM1.5G. The sphere is far smaller than the wavelength, and a value for a range is a mean over photon energy.", "The lowest plasmon is taken as the first energy at which ε₁ rises through zero with an ε₂ under 2, or under 5 if that zero is sharp. The strongest peak of energy loss can lie far higher. Over 8 eV ε₁ often grazes zero, so the plasmon can be many eV wide, and another zero could have counted. Its energy hasn't been tested against measurement."], "structure": {"origin_choice": 2, "cell": {"a": 12.123, "c": 7.771}, "sites": [["Sr", "4a", 0, 0.75, 0.125], ["Mg", "4b", 0, 0.25, 0.375], ["Mg", "32i", 0.1233, 0.049, 0.1848], ["Al", "8d", 0, 0, 0.5]], "relaxed_in": "r²SCAN", "starting_structure": "a calculated one from the Alexandria database"}, "values": {"unscreened_plasma_energy_of_free_electrons_eV": 3.32, "least_unscreened_plasma_energy_over_polarisations_eV": 3.09, "polarisation_of_plasmon_and_onset": "along c", "lowest_plasmon_eV": 11.02, "interband_onset_eV": null, "reflectance_percent": {"450 nm": 82, "550 nm": 80, "633 nm": 78, "650 nm": 78}, "permittivity_at_633_nm": {"ε1": -25, "ε2": 24}, "interband_ε2": {"0.5 eV": 89, "0.75 eV": 81, "1 eV": 76, "1.25 eV": 60, "1.5 eV": 43, "2 eV": 23, "3 eV": 5.6, "5 eV": 1.3}, "plasmonic_quality_−ε1/ε2_at_633_nm": 1.0, "colour_CIELAB": {"L*": 91, "a*": -1, "b*": -2, "C*": 2}, "sunlight_absorbed_by_an_opaque_piece_percent": 22, "daylight_through_a_10_nm_film_percent": 17, "width_of_hyperbolic_range_eV": 0.0, "absorption_of_a_small_sphere_in_water_um2_per_um3": {"400 to 700 nm": 8.5, "700 to 1350 nm": 2.4}, "mean_interband_ε2_from_800_to_2500_nm": 69}, "ground_state": {"method": "r²SCAN", "program": "dft", "energy_above_hull_meV_per_atom": 18, "magnetic_order": "none"}, "notes_on_the_results": {"notes": ["The free electrons' plasma energy is 3.32 eV (3.1 across c and 3.7 along c). The plasmon is given for light polarised along c, where the crystal conducts best. That polarisation's ε₁ first rises through zero at 0.77 eV, but with an ε₂ of 62 that is too damped to count as a plasmon. The lowest zero that is sharp, or has little loss, is the plasmon at 11.02 eV.", "For light polarised along c, the ε₂ of the transitions between bands is already over 1 at 0.3 eV, the lowest energy that is looked at, so no onset is given. A clear window, in which it stays under 1 just above the plasmon, is looked for only where the plasmon lies under 5 eV.", "The absorption of a small sphere of it in water has no strong, clear peak between 0.5 and 5 eV, but rises to 346 μm² per μm³ by 5 eV. The sphere's plasmon needs ε₁ near −3.5 and a small ε₂.", "From 0.78 eV to 1.01 eV, ε₁ is negative for one polarisation and positive for another, and that is the widest of several such stretches. But to count as hyperbolic it has to be larger in size than ε₂ in both, and no such range is 0.05 eV wide. Within that stretch it comes nearest at 0.88 eV, where ε is −12 + 84i across c and 5.6 + 66i along c."]}, "run_times": {"this_property": ["r²SCAN single point with independent-particle optics (24 atoms, 108 k-points, 54-point k-mesh for the optics, 277 bands, k·p interpolation between the k-points): 53 s on 16 vCPUs (AMD EPYC)."]}}